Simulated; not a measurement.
{"material": "Two layers of WSe₂, parallel, at −1% biaxial strain", "series": ["Two layers of WSe₂, parallel: the biaxial strain changes"], "method": "Plane-wave PAW DFT in VASP, with static nuclei and a dipole correction, for a free-standing stack. It's relaxed in r²SCAN+rVV10 at 380 eV and 12×12 k-points, and again in each of rev-vdW-DF2, optB86b-vdW and LDA, on that method's own lattice. The lattice is the lone layer's, with the stated strain (positive is tensile). HSE06-D3(BJ) gives single points on the r²SCAN+rVV10 structures, at 350 eV and 9×9 k-points. Levels are generalised Kohn–Sham ones, on the mesh and the lines of symmetry, or for HSE06 on its mesh and at the main method's edges and valleys. Spin–orbit coupling is left out unless it's named, and starts with spin were tried in r²SCAN+rVV10. Each layer's type of structure is assumed, and it may never have been made in that form. The whole upper layer is shifted along the cell's long diagonal, and at each shift only its mean place in the plane is held. Each stacking keeps its symmetry, which in the hollows is threefold. Barriers and stresses are read from a Fourier series through those energies and slopes. Real bilayers switch by moving their walls, so the barrier gives no coercive field. The FFT grids are set by hand, so that compared runs share them, and VASP warns wherever one is under its accurate size.", "definitions": "In the eclipsed stacking the facing anions lie over each other, and the hollow ones are a third and two thirds of the cell's long diagonal from it. A stacking's letters are its planes' sites from the bottom, with capitals for the anions and a space between layers. Two layers are parallel if the sites run the same way from the first plane of each to its second. The binding energy is against the layers alone on the same lattice, per area of one interface, and a spacing is between the facing planes of atoms. The potential's step is the electrostatic potential in the vacuum above less that below, and so is positive where the dipole points up. An electron's vacuum level is that much higher below than above. The polarisation is the dipole per area, which is ε₀ times the step. The moved electrons are those that cross the middle of a gap as the layers are put together.", "known_errors": ["Against measurements, r²SCAN+rVV10's mean absolute error, as a share of their mean, is 16% for the steps of BN's and four dichalcogenides' parallel stacks of 2 to 6 layers (chiefly Wang et al., arXiv:2108.07659, and Cao et al., arXiv:2407.20303; 14 values, mostly too low; 18% in changes between like cases, with 13 of 16 the right way; mark met); 2.8% for a BN bilayer's steps up to 1.7 GPa (arXiv:2609.30491; 5 values, mostly too high; 13% in changes between like cases, with 10 of 10 the right way; mark met); 6% for the splittings at K between the layers of WSe₂ (2 values; 36% in changes between like cases, with 1 of 1 the right way; mark met); 7% for bilayers' shear modes (10 values, mostly too low; 29% in changes between like cases, with 4 of 4 the right way; mark met); 6% for their breathing modes (7 values, mostly too low; 48% in changes between like cases, with 5 of 5 the right way; mark met); 51% for a shear wall's width in WS₂ (Weston et al., arXiv:1911.12664, who don't define it; 1 value, too high; mark missed); 0.3% for hexagonal layers' lattice constants, against their bulk crystals' (11 values, mostly too high; 2.2% in changes between like cases, with 53 of 53 the right way; mark met); 1.6% for the distances between layers' middles, against their bulk crystals' (13 values, mostly too high; 3.4% in changes between like cases, with 67 of 67 the right way; mark met). The marks are our own, and were set beforehand.", "Barriers and binding energies weren't checked against measurements. In an early sample of these bilayers, the bridge's energy differs from the RPA's by 6% (40 cases, and 30% at worst) in r²SCAN+rVV10, and by 77% (40 cases, mostly above, and 124% at worst) in HSE06-D3(BJ). Neither the RPA nor HSE06-D3(BJ) has its own spacings, on which that energy depends steeply.", "The LDA has no long-range dispersion. Its binding energies in an early sample of bilayers differ from r²SCAN+rVV10's by 34% (144 cases, mostly below, and 50% at worst).", "In an early sample, Quantum ESPRESSO differs from VASP by 7% (47 cases, mostly below, and at worst −9.9 against +1.9 mV) in the step, and 11% (56 cases, mostly below, and 18% at worst) in the bridge's energy. Each such percentage is the sum of the differences' sizes over the sum of the values'. A later case can differ by more than the sample's worst.", "A Janus layer's own step differs between the codes through Quantum ESPRESSO's potentials, which were made for PBE. In one MoSSe layer its step is 11% under VASP's with PseudoDojo's and 5% over with SG15's, while harder potentials move VASP's by under 2%.", "Band edges and gaps weren't checked against measurements. These methods' gaps, HSE06's included, are usually under a free layer's quasiparticle gap."], "layers_from_the_bottom": [{"layer": "WSe₂", "structure": "trigonal prismatic (H)", "r²SCAN+rVV10": {"own_lattice_constant_A": 3.303, "strain_percent": -1.0, "size_of_its_own_step_V": 0.0}}], "symmetry": "The two hollow stackings are each other's mirror images, with the same energy and opposite dipoles. So only the first is listed, and the bridge and the eclipsed stacking have no vertical dipole.", "lattice_constant_A": {"r²SCAN+rVV10": 3.27, "rev-vdW-DF2": 3.266, "optB86b-vdW": 3.264, "LDA": 3.22}, "binding_energy_in_the_lower_hollow_meV_per_A2": {"r²SCAN+rVV10": 21.53, "LDA": 12.4}, "stackings": {"first hollow": {"sites": "AbA BcB", "spacing_A": {"r²SCAN+rVV10": 3.305, "rev-vdW-DF2": 3.2, "optB86b-vdW": 3.215, "LDA": 3.098}, "potential's_step_mV": {"r²SCAN+rVV10": -43.7, "rev-vdW-DF2": -49.3, "optB86b-vdW": -46.6, "LDA": -61.5, "HSE06-D3(BJ)": -40.5}, "upward_force_left_on_the_upper_layer_eV_per_A_per_cell": {"HSE06-D3(BJ)": -0.169}, "electrons_moved_up_1e12_per_cm2": {"r²SCAN+rVV10": [1.27]}, "rise_of_the_mean_potential_at_the_atoms_between_the_layers_mV": {"r²SCAN+rVV10": -41.9, "rev-vdW-DF2": -47.1, "rev-vdW-DF2 with spin–orbit coupling": -46.6, "optB86b-vdW": -44.5, "LDA": -58.2, "HSE06": -39.3}, "shear_mode_of_rigid_layers_per_cm": {"r²SCAN+rVV10": 13.5, "optB86b-vdW": 14.4, "LDA": 16.2}, "breathing_mode_of_rigid_layers_per_cm": {"r²SCAN+rVV10": 24.2, "rev-vdW-DF2": 25.3, "optB86b-vdW": 24.9, "LDA": 25.2}, "gap_eV": {"r²SCAN+rVV10": 1.595, "rev-vdW-DF2": 1.356, "rev-vdW-DF2 with spin–orbit coupling": 1.029, "optB86b-vdW": 1.365, "LDA": 1.352, "HSE06": 1.958}, "valence_and_conduction_edges_against_the_vacuum_above_eV": {"r²SCAN+rVV10": [-5.304, -3.709], "rev-vdW-DF2": [-5.282, -3.926], "rev-vdW-DF2 with spin–orbit coupling": [-5.052, -4.023], "optB86b-vdW": [-5.229, -3.864], "LDA": [-5.328, -3.977], "HSE06": [-5.445, -3.488]}, "their_places": {"r²SCAN+rVV10": ["K, with 0% and 100% on the layers from the bottom", "0.55 of the way from Γ to K, with 57% and 43% on the layers from the bottom"], "rev-vdW-DF2 with spin–orbit coupling": ["K, with 1% and 99% on the layers from the bottom", "0.55 of the way from Γ to K, with 59% and 41% on the layers from the bottom"], "HSE06": ["K, with 0% and 100% on the layers from the bottom", "0.55 of the way from Γ to K, with 57% and 43% on the layers from the bottom"]}, "splitting_of_the_top_two_filled_levels_at_K_meV": {"r²SCAN+rVV10": 49.0, "rev-vdW-DF2": 57.0, "rev-vdW-DF2 with spin–orbit coupling": 58.0, "optB86b-vdW": 54.0, "LDA": 72.0, "HSE06": 47.0}}, "bridge": {"sites": "midway between the hollows", "energy_over_the_first_hollow_meV_per_cell": {"r²SCAN+rVV10": 13.75, "LDA": 17.64, "HSE06-D3(BJ)": 26.36}, "spacing_A": {"r²SCAN+rVV10": 3.396, "LDA": 3.24}, "upward_force_left_on_the_upper_layer_eV_per_A_per_cell": {"HSE06-D3(BJ)": -0.156}}, "eclipsed": {"sites": "AbA AbA", "energy_over_the_first_hollow_meV_per_cell": {"r²SCAN+rVV10": 66.57, "LDA": 65.78, "HSE06-D3(BJ)": 134.73}, "spacing_A": {"r²SCAN+rVV10": 3.872, "rev-vdW-DF2": 3.794, "optB86b-vdW": 3.799, "LDA": 3.817}, "upward_force_left_on_the_upper_layer_eV_per_A_per_cell": {"HSE06-D3(BJ)": -0.127}}}, "sliding_between_the_hollows": {"change_in_the_step_from_the_first_to_the_second_mV": {"r²SCAN+rVV10": 87.4, "rev-vdW-DF2": 98.5, "optB86b-vdW": 93.2, "LDA": 123.1, "HSE06-D3(BJ)": 81.0}, "half_the_change_in_polarisation_pC_per_m": {"r²SCAN+rVV10": 0.387, "rev-vdW-DF2": 0.436, "optB86b-vdW": 0.413, "LDA": 0.545, "HSE06-D3(BJ)": 0.358}, "methods_agree_on_that_change's_sign": "yes", "barrier_from_the_lower_hollow_meV_per_cell": {"r²SCAN+rVV10": 13.75, "LDA": 17.64}, "barrier_from_the_lower_hollow_meV_per_A2": {"r²SCAN+rVV10": 1.485, "LDA": 1.965}, "largest_shear_stress_out_of_the_lower_hollow_MPa": {"r²SCAN+rVV10": 395.0, "LDA": 541.0}}, "lone_wall_between_opposite_domains": {"model": "These are worked out from each method's sliding curve and the layer's stiffness, by the continuum Frenkel–Kontorova model of two flat sheets that share the strain, and not from a cell with a wall in it. A shear wall runs along the slip, and a tensile one across it. The width is the slip over its steepest gradient.", "layer's_C11_and_C12_N_per_m": {"r²SCAN+rVV10": [142.2, 27.2], "rev-vdW-DF2": [135.1, 24.2], "optB86b-vdW": [136.0, 24.4], "LDA": [144.7, 24.9]}, "shear_wall's_energy_eV_per_nm": {"r²SCAN+rVV10": 0.915, "optB86b-vdW": 0.951, "LDA": 1.075}, "shear_wall's_width_nm": {"r²SCAN+rVV10": 4.64, "optB86b-vdW": 4.35, "LDA": 4.05}, "tensile_wall's_energy_eV_per_nm": {"r²SCAN+rVV10": 1.44, "optB86b-vdW": 1.485, "LDA": 1.671}, "tensile_wall's_width_nm": {"r²SCAN+rVV10": 7.3, "optB86b-vdW": 6.79, "LDA": 6.3}}, "r²SCAN+rVV10_along_the_long_diagonal": {"shift_from_the_eclipsed_stacking_A": [0.0, 0.944, 1.888, 2.36, 2.832], "energy_meV_per_cell": [66.57, 41.4, 0.0, 7.75, 13.75], "spacing_A": [3.872, 3.633, 3.305, 3.355, 3.396], "potential's_step_mV": [0.0, -7.4, -43.7, -28.4, 0.0]}, "r²SCAN+rVV10_structure_in_the_first_hollow": {"cell_A": [[2.832, -1.6351, 0.0], [2.832, 1.6351, 0.0], [0.0, 0.0, 24.0]], "fractional_positions": {"Se": "0.0000 0.0000 0.2912; 0.0000 0.0000 0.4311; 0.3333 0.3333 0.5689; 0.3333 0.3333 0.7088", "W": "0.3333 0.3333 0.3611; 0.6667 0.6667 0.6389"}}, "run_times": ["r²SCAN+rVV10 relaxation in VASP, 8 runs (3 to 6 atoms): 56 to 234 s each on 8 vCPUs (AMD EPYC, Intel Xeon).", "r²SCAN+rVV10 relaxation in VASP, 4 runs (6 atoms): 151 to 290 s each on 16 vCPUs (AMD EPYC, Intel Xeon).", "r²SCAN+rVV10 single point and bands in VASP (6 atoms): 84 s on 16 vCPUs (Intel Xeon).", "r²SCAN+rVV10 single points in VASP (6 atoms): 409 s on 8 vCPUs (AMD EPYC).", "rev-vdW-DF2 relaxation in VASP, 10 runs (3 to 6 atoms): 24 to 207 s each on 8 vCPUs (AMD EPYC, Intel Xeon).", "rev-vdW-DF2 single point and bands in VASP (6 atoms): 64 s on 8 vCPUs (AMD EPYC).", "rev-vdW-DF2 single point and bands with spin–orbit coupling in VASP (6 atoms): 242 s on 16 vCPUs (AMD EPYC).", "rev-vdW-DF2 single points in VASP (6 atoms): 166 s on 8 vCPUs (Intel Xeon).", "optB86b-vdW relaxation in VASP, 10 runs (3 to 6 atoms): 27 to 214 s each on 8 vCPUs (AMD EPYC, Intel Xeon).", "optB86b-vdW single point and bands in VASP (6 atoms): 65 s on 8 vCPUs (AMD EPYC).", "optB86b-vdW single points in VASP (6 atoms): 228 s on 8 vCPUs (AMD EPYC).", "LDA relaxation in VASP, 10 runs (3 to 6 atoms): 19 to 188 s each on 8 vCPUs (AMD EPYC).", "LDA single point and bands in VASP (6 atoms): 88 s on 8 vCPUs (AMD EPYC).", "LDA single points in VASP (6 atoms): 104 s on 8 vCPUs (AMD EPYC).", "HSE06-D3(BJ) single point in VASP, 3 runs (6 atoms): 444 to 834 s each on 32 vCPUs (AMD EPYC).", "r²SCAN+rVV10 single points with spin in VASP (6 atoms): 362 s on 8 vCPUs (Intel Xeon).", "r²SCAN+rVV10 single points of the layers, together and alone, in VASP (6 atoms): 140 s on 8 vCPUs (AMD EPYC)."]}